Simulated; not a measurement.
{"formula": "Y3AsO6", "space_group": "Cmc2_1", "property": "band gap", "method": {"name": "HSE06, without phonons or spin–orbit coupling, but for the values that name the coupling", "program": "dft", "known_error": "In our tests on crystals other than halides to which it gave 4 to 6 eV, HSE06 missed 14 measured band gaps by 0.4 eV on average, nearly always too narrow, and 28 edges of absorption by as much, either way."}, "notes": ["HSE06's band edges were sought on its k-mesh, at points where the ground state's bands lie at or near their edges, and where its own levels pointed to a narrower gap. So a place that symmetry doesn't fix is usually taken from those bands, and is only rough.", "Coordinates of k are in the reciprocal axes of the conventional cell."], "structure": {"cell": {"a": 8.775, "b": 11.015, "c": 5.864}, "sites": [["Y", "4a", 0, 0.0973, 0], ["Y", "8b", 0.1952, 0.3924, 0.0406], ["As", "4a", 0, 0.3243, 0.5922], ["O", "4a", 0, 0.279, 0.1281], ["O", "4a", 0, 0.4611, 0.7704], ["O", "8b", 0.1536, 0.2447, 0.7266], ["O", "8b", 0.1637, 0.0133, 0.2692]], "relaxed_in": "r²SCAN", "starting_structure": "a calculated one from the Alexandria database"}, "values": {"band_gap_eV": 4.11, "gap_type": "indirect", "valence_top_at": "near k = (0.01, 1, 0.37)", "conduction_bottom_at": "Γ", "least_direct_gap_eV": 4.31, "least_direct_gap_at": "Γ", "band_gap_with_spin_orbit_eV": 4.11}, "ground_state": {"method": "r²SCAN", "program": "dft", "energy_above_hull_meV_per_atom": 72, "band_gap_eV": 3.24, "magnetic_order": "none"}, "notes_on_the_results": {"notes": ["Spin–orbit coupling doesn't change the gap in r²SCAN on this structure, and so is taken not to change HSE06's."]}, "run_times": {"this_property": ["HSE06 single point with band energies (20 atoms, 36 k-points, bands at 6 k-points): 39 s on 16 vCPUs (AMD EPYC).", "r²SCAN+SOC single point with band energies (20 atoms, 36 k-points, with a search for the band edges over many further k-points): 57 s on 16 vCPUs (AMD EPYC).", "Together these used 26 vCPU-minutes.", "Of these, the runs added for a study of the band edges with spin–orbit coupling (methods run: r²SCAN+SOC) used 15 vCPU-minutes.", "A calculation may also rest on runs that weren't added for it."]}}